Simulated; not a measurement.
{"formula": "MnFeRhGa", "space_group": "P-4m2", "property": "orbital make-up of the electronic states", "method": {"name": "r²SCAN, with Löwdin's projections of the states", "program": "our DFT code", "known_error": "In our tests on 61 crystals, our DFT code and VASP agreed within 0.05 eV on a centre and 1 point on a share nine times in ten, but another choice of orbitals often changes a share by 10 to 60% of itself, and typically moves a centre by 0.1 eV, or by 0.3 for an early metal's d and 0.7 for a metal's p."}, "notes": ["Our DFT code projects the states on free atoms' orbitals, made orthogonal by Löwdin's method, and our own script averages over energy, so counts and shares are approximate.", "A shell's centre is the mean energy of the middle 80% of its filled states, over all its element's atoms, and its marks are the means around their 10% and 90% points. Its count includes its share of the bonds, so a formally empty shell has one too.", "Energies are from the Fermi level, and states are counted down to −12 eV, or −17 for Ga 4s and Ga 4p. A shell may have gaps between its marks, so its centre is a mean and needn't be a level. Weight in a distant band can pull a mark far out, and the centre too.", "Densities of states are of both spins, and are converged to about 5%, except beside narrow peaks and in dips. Those at the Fermi level are averaged over about 0.1 eV, so beside a steep edge they take in its tail.", "The rest of the states lies in shells that aren't named, such as most elements' outer s, or in no orbital, as between the atoms. Most metals' empty p shells aren't projected on, so their neighbours' counts and shares take in part of that weight.", "The remaining notes are on the crystal's structure and ground state.", "r²SCAN puts the magnetic metals Cr, Fe and Co too low in energy beside many of their compounds, so one that has been made can seem unstable, most of all where that element is among its competing phases.", "r²SCAN can give a metal moments that are too large, or that the real one lacks, and can choose the wrong order."], "values": {"filled_shells": {"Mn 3d": {"electrons_per_atom": 5.5, "centre_eV": -3.2, "lower_mark_eV": -5.0, "upper_mark_eV": -1.3}, "Fe 3d": {"electrons_per_atom": 6.8, "centre_eV": -2.65, "lower_mark_eV": -4.6, "upper_mark_eV": -0.7}, "Rh 4d": {"electrons_per_atom": 8.4, "centre_eV": -3.15, "lower_mark_eV": -5.2, "upper_mark_eV": -1.3}, "Ga 4s": {"electrons_per_atom": 1.3, "centre_eV": -7.64, "lower_mark_eV": -9.3, "upper_mark_eV": -2.6}, "Ga 4p": {"electrons_per_atom": 2.6, "centre_eV": -3.94, "lower_mark_eV": -6.3, "upper_mark_eV": -1.1}}, "states_at_the_fermi_level_per_eV_per_atom": 0.55, "mean_states_per_eV_per_atom_in_ranges_from_the_fermi_level": {"−1.5 to 0 eV": 0.73, "−0.3 to 0 eV": 0.33, "0 to 0.3 eV": 0.65, "0 to 1.5 eV": 0.74}, "shares_at_the_fermi_level_percent": {"Fe 3d": 53, "Rh 4d": 20, "Mn 3d": 12, "Ga 4p": 9, "the rest": 6}, "states_at_the_fermi_level_per_eV_per_atom_of_its_element": {"Mn 3d": 0.27, "Fe 3d": 1.17, "Rh 4d": 0.43, "Ga 4s": 0.011, "Ga 4p": 0.2}}, "structure": {"cell": {"a": 3.979, "c": 6.704}, "sites": [["Mn", "1a", 0, 0, 0], ["Mn", "1c", 0.5, 0.5, 0.5], ["Fe", "2g", 0, 0.5, 0.2445], ["Rh", "2g", 0, 0.5, 0.7461], ["Ga", "1b", 0.5, 0.5, 0], ["Ga", "1d", 0, 0, 0.5]], "relaxed_in": "r²SCAN", "starting_structure": "a calculated one from the Alexandria database"}, "ground_state": {"method": "r²SCAN", "program": "our DFT code", "energy_above_hull_meV_per_atom": 104, "magnetic_order": "ferrimagnetic"}, "notes_on_the_results": {"notes": ["Within 1.5 eV of the Fermi level the density of states, per eV and atom and averaged over about 0.1 eV, is highest (1.10) at −0.90 eV. Within 1.5 eV of the Fermi level it is lowest (0.27) at −0.25 eV.", "The remaining notes are on the crystal's structure and ground state.", "The crystal's structure is within 0.1 Å of space group I-4m2.", "The crystal's relaxation began in space group F-43m with 4 atoms in the primitive cell, and didn't keep that symmetry."]}, "run_times": {"this_property": ["Our DFT code, r²SCAN single point with density of states (16 atoms, 294 k-points, 1,440-point k-mesh for the density of states, spin-polarised): 4.4 min on 16 vCPUs (Intel Xeon)."]}}